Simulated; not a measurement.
{"formula": "CuGeTeO6", "space_group": "C2/c", "property": "effective masses", "method": {"name": "r²SCAN without spin–orbit coupling or phonons, as the bare bands' conductivity masses, averaged over each edge's carriers at 300 K", "program": "The DFT code and BoltzTraP2 26.3.1", "known_error": "We have no test on magnets or on bands as narrow as its electrons' and holes', whose masses depend strongly on the functional, and whose real carriers often hop as small polarons."}, "notes": ["A carrier's mass is the harmonic mean over directions.", "The distance to the next band is the least at one k-point, among the states within 0.1 eV of the edge.", "The moments are held in their order, which a real crystal may have lost at 300 K. Another order, even of nearly the same energy, can halve or double a heavy mass.", "The remaining notes are on the crystal's structure and ground state.", "r²SCAN can choose the wrong magnetic order, or give one to a crystal that really has none."], "caution": "Some of these results are doubtful; see the notes after them.", "structure": {"cell": {"a": 4.943, "b": 8.72, "c": 9.038, "beta": 91.68}, "sites": [["Cu", "4a", 0, 0, 0], ["Ge", "4e", 0, 0.3608, 0.25], ["Te", "4e", 0, 0.6926, 0.25], ["O", "8f", 0.1495, 0.4781, 0.8649], ["O", "8f", 0.182, 0.21, 0.361], ["O", "8f", 0.1826, 0.1509, 0.8696]], "relaxed_in": "r²SCAN", "starting_structure": "a calculated one from the Alexandria database"}, "values": {"electron_mass_mₑ": 11, "electron_masses_by_direction_mₑ": {"at 2° from [10−1]": 8.2, "along b": 11, "at 30° from the normal to the bc plane": 17}, "electron_density_of_states_mass_mₑ": 10, "effective_density_of_conduction_states_at_300_K_per_cm3": 8.5e+20, "distance_to_the_next_conduction_band_of_its_spin_eV": 0.0, "hole_mass_mₑ": 8.3, "hole_masses_by_direction_mₑ": {"at 4° from [10−1]": 6.2, "along b": 7.1, "at 28° from [101]": 17}, "hole_density_of_states_mass_mₑ": 11, "effective_density_of_valence_states_at_300_K_per_cm3": 9.3e+20, "distance_to_the_next_valence_band_of_its_spin_eV": 0.0}, "ground_state": {"method": "r²SCAN", "program": "dft", "energy_above_hull_meV_per_atom": 36, "magnetic_order": "antiferromagnetic"}, "notes_on_the_results": {"notes": ["The gap of these bands, 1.16 eV, is well under HSE06's, 3.82, but HSE06 can overstate the gaps of such compounds, so either may be the nearer.", "The magnetic cell is twice as large as the crystal's primitive cell. That folds the bands, so the next band can be the same one, brought from another wavevector.", "The remaining notes are on the crystal's structure and ground state.", "The crystal's relaxation began in space group P-31c with 18 atoms in the primitive cell, and didn't keep that symmetry.", "Without a U, the gap in r²SCAN of a compound with moments on an open d shell can be several times too narrow."]}, "run_times": {"this_property": ["r²SCAN single point with band energies, 5 runs (36 atoms, 96 k-points, spin-polarised): from 42 s (bands at 48 k-points) to 2.9 min (bands at 320 k-points) on 16 vCPUs (AMD EPYC), summing to 11 min.", "BoltzTraP2, band interpolation and Boltzmann transport (36 atoms, 10 bands, 516 irreducible k-points): 7 s on 4 vCPUs (Intel Xeon).", "Together these used 2.8 vCPU-hours."]}}